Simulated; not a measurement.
{"formula": "Pu2Rh2In", "space_group": "P4/mbm", "property": "electric field gradients and quadrupole couplings", "method": {"name": "r²SCAN", "program": "dft", "known_error": "In our tests on 74 crystals, none a known magnet or with a U, 83 quadrupole couplings lay typically 10% from the measured ones, but small ones can be far off, and in four salts with nearly degenerate d orbitals Fe's Mössbauer splittings were mostly 1.6 to 3 times too large."}, "notes": ["The gradients are for atoms at rest. Vzz is the tensor's principal value of largest size. A coupling is the size of eQVzz/h, for the isotope's tabulated quadrupole moment Q (Stone, IAEA, INDC(NDS)-0833, 2021).", "Spin–orbit coupling is left out, which can move the gradients at and beside Pu and In. In our tests it moved some heavy elements' by next to nothing, and Bi's in Bi₂Se₃ by over half.", "The gradients are those of the magnetic state, whose order, uneven filling of the orbitals or slight distortion can give a site a gradient or an asymmetry that the structure's symmetry forbids. Where it makes a site's atoms differ, the largest is given. An NQR line leaves out the hyperfine field of that order, which would split it.", "The remaining notes are on the crystal's structure and ground state.", "A partly filled 5f shell has several states in r²SCAN, and a calculation can end in one that is up to 0.1 eV per atom above the lowest, with another gap and another ranking of the magnetic orders. In our tests, r²SCAN's volumes for metals with moments on plutonium ran from 6% too small to 10% too large.", "The ground state's moments on plutonium are the spins alone, without the orbital moments that spin–orbit coupling brings. The real moments on plutonium, and their order, may be quite different, and in many such metals they vanish.", "DFT can miss strong correlation in the 5f bands of plutonium, so the real states at the Fermi level may be quite different.", "r²SCAN can give a metal moments that are too large, or that the real one lacks, and can choose the wrong order."], "caution": "Some of these results are doubtful; see the notes after them.", "values": {"sites": {"Pu": {"Vzz_1e21_V_per_m2": null}, "Rh": {"Vzz_1e21_V_per_m2": 9.3, "asymmetry": 0.76}, "In": {"Vzz_1e21_V_per_m2": 8.43, "asymmetry": 0.11, "Vzz_axis": "along c", "isotope": "115In", "quadrupole_coupling_size_MHz": 157, "highest_NQR_line_MHz": 26.2}}}, "structure": {"cell": {"a": 7.549, "c": 3.739}, "sites": [["Pu", "4g", 0.1705, 0.6705, 0], ["Rh", "4h", 0.3638, 0.8638, 0.5], ["In", "2b", 0, 0, 0.5]], "relaxed_in": "r²SCAN", "starting_structure": "a calculated one from the Materials Project"}, "ground_state": {"method": "r²SCAN", "program": "dft", "energy_above_hull_meV_per_atom": 0, "magnetic_order": "ferromagnetic", "kind_of_order_is_decided_in_this_method": false}, "notes_on_the_results": {"notes": ["In 10²¹ V/m², Vzz comes out as −6.65 (asymmetry 0.37) at Pu. That isn't given as a value, since the f shell may be partly filled, and this calculation can't be relied on for which of its orbitals are filled.", "By Löwdin's projections, In's p orbital along the axis of Vzz holds 0.60 electrons, and the two across it 0.67 each on average. These counts move charge from anions to cations, so they compare only between sites with like neighbours, and to about 0.03 electron. In our tests an imbalance of under 0.2 electron followed the gradient poorly.", "At Rh, a coarser mesh of k-points may change the gradient by up to a quarter, or by 0.04 × 10²¹ V/m² where it is small.", "The remaining notes are on the crystal's structure and ground state.", "One compound that might be among its lowest competing phases, Pu₅Rh₄ (from the Materials Project, space group Pnma, with 36 atoms in its primitive cell), went uncalculated, so the energy above the hull may be too low.", "The magnetic order is undecided, since an order that lay near or below parallel spins in rougher runs has no final run on this structure.", "Spin–orbit coupling takes the ground state's density of states at the Fermi level from 1.26 to 1.63 per eV per atom. So large a change may come from a sharp peak, and is then unreliable."]}, "run_times": {"this_property": ["r²SCAN single point with electric field gradients, 2 runs (20 atoms, spin-polarised): 6.4 min (200 k-points) and 9.4 min (432 k-points) on 16 vCPUs.", "r²SCAN single point (20 atoms, 200 k-points, spin-polarised): 4.4 min on 16 vCPUs (AMD EPYC).", "Together these used 5.4 vCPU-hours."]}}